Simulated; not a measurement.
{"formula": "Y3VO5(OH)3", "space_group": "P2_1/m", "property": "magnetic ground state among collinear orders", "method": {"name": "r²SCAN+U (U = 1 eV on V)", "program": "dft", "known_error": "On oxides and halides with a U in our tests, it told rightly whether a magnet has a net moment or is an antiferromagnet in 158 of 184, missed measured ordered moments by 0.3 μB on average, and gave an order to 10 of 11 that really have none. Its competing phases and elements may have used one too. Put on one zero, their energies agreed within 0.13 meV per atom in nine of ten, but about one magnetic run in fifty ended in another state."}, "notes": ["The moments are spins alone, and a site's is that within a sphere whose radius is about 0.4 of its atom's shortest bond.", "A label such as O2 counts that element's sites, in the structure's order.", "A U can give moments to a compound with one d electron that really has none, as it does the metal SrVO₃, and VO₂, whose ions really pair."], "caution": "Some of these results are doubtful; see the notes after them.", "values": {"magnetic_order": "ferromagnetic", "kind_of_order_is_decided_in_this_method": false, "net_moment_μB_per_formula_unit": 1.0, "magnetisation_T": 0.072, "site_moments_μB": {"V": 0.72, "O2": -0.06}, "list_of_orders": [{"order": "spins opposed in all of the V–V pairs at 5.54 Å, all at 5.62 Å and all at 5.91 Å", "energy_meV_per_magnetic_atom": -0.1}, {"order": "spins opposed in all of the V–V pairs at 5.54 Å, half at 5.62 Å and all at 5.91 Å", "energy_meV_per_magnetic_atom": 0.0}, {"order": "parallel spins", "energy_meV_per_magnetic_atom": 0}, {"order": "spins opposed in none of the V–V pairs at 5.54 Å, half at 5.62 Å and none at 5.91 Å", "energy_meV_per_magnetic_atom": 0.0}]}, "structure": {"cell": {"a": 5.538, "b": 10.292, "c": 5.908, "beta": 105.21}, "sites": [["Y", "2e", 0.229, 0.25, 0.2035], ["Y", "4f", 0.3145, 0.0394, 0.6949], ["V", "2e", 0.8125, 0.25, 0.5399], ["O", "2e", 0.4309, 0.25, 0.894], ["O", "2e", 0.9309, 0.25, 0.8361], ["O", "4f", 0.004, 0.6251, 0.5971], ["O", "4f", 0.2715, 0.02, 0.0639], ["O", "4f", 0.4589, 0.6303, 0.5395], ["H", "2e", 0.6104, 0.25, 0.9139], ["H", "4f", 0.1569, 0.5451, 0.0907]], "relaxed_in": "r²SCAN+U (U = 1 eV on V)", "starting_structure": "a calculated one from the Materials Project"}, "ground_state": {"method": "r²SCAN+U", "program": "dft", "energy_above_hull_meV_per_atom": 0}, "notes_on_the_results": {"notes": ["By their coarse meshes of k-points, the list's energies can be several meV off.", "The lowest orders that were compared lie within 1 meV per magnetic atom of each other, so in this method the crystal would order only below about 10 K, if at all, unless other pairs of spins couple more strongly.", "The magnetic order is undecided, since the lowest states are too close to rank with confidence. One of them has opposed spins and no net moment, and the values are for another.", "This is the lowest state found from 13 collinear starts. The list's distances and energies, per V, are from rougher runs with fewer k-points, on the structure relaxed from parallel spins. The differences below zero are too small for those runs to tell, and weren't followed up. The gap depends on the order: in r²SCAN+U and on the same k-points, another state, with opposed spins and no net moment, has a gap that is 0.07 eV wider. In the rougher runs, an opposed order at 0.0 meV per V has a gap in r²SCAN+U that is 0.15 eV wider than parallel spins'. The list leaves out further states, from 0.0 up.", "The electrons with a U may settle in several states, and this is the lowest that a search found in this cell."]}}